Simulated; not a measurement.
{"formula": "Y4Ag2In5", "space_group": "P2/m", "property": "relaxed structure and formation energy", "method": {"name": "r²SCAN", "program": "dft", "known_error": "On alloys and other crystals with few anions or none in our tests, it missed measured formation enthalpies by 0.05 eV per atom and volumes by 1.5% on average. Its competing phases and elements may have used any of our builds. Put on one zero, their energies agreed within 0.13 meV per atom in nine of ten, but about one magnetic run in fifty ended in another state."}, "notes": ["A learned potential took the relaxation's first steps, and DFT finished it. No distortion of lower symmetry was looked for, except any that an order of spins or orbitals brings, so the crystal may be unstable against one.", "The hull is built from a list of measured and predicted phases of these elements, in the same method. Most of those were relaxed by a learned potential and then loosely by DFT, which in a few left the potential's cell as it was.", "In our tests the cohesive energies of 22 transition metals missed by 0.4 eV per atom on average, and a compound carries its elements' errors in proportion.", "The states at the Fermi level are averaged over about 0.1 eV.", "A label such as Y1 counts that element's sites, in the structure's order.", "The formation energy is relative to hcp Y (ferromagnetic in r²SCAN, unlike the real metal; the moments lower that metal by about 40 meV per Y atom), fcc Ag and tetragonal In.", "Our list of phases has no other structure of this formula, so none was compared."], "values": {"formation_energy_eV_per_atom": -0.493, "energy_above_hull_meV_per_atom": 71, "cohesive_energy_eV_per_atom": 3.6, "band_gap_eV": 0.0, "states_at_fermi_level_per_eV_per_atom": 0.69, "unenhanced_sommerfeld_coefficient_mJ_per_K2_per_mol_of_atoms": 1.62, "density_g_per_cm3": 6.92, "volume_Å3_per_atom": 24.99, "magnetic_order": "none", "dimensions_of_bonding": 3, "is_polar": false, "nearest_neighbours_Å": {"Ag–Ag": 2.78, "Ag–In": 2.91, "In–In": 3.04, "Y–Ag": 3.07}, "neighbours": {"Y1": "4 Ag (2 at 3.11 and 2 at 3.12 Å), 6 In (2 at 3.28, 2 at 3.32 and 2 at 3.33 Å) and 3 Y (2 at 3.59 and 1 at 3.82 Å)", "Y2": "2 Ag at 3.07 Å, 8 In at 3.24 to 3.39 Å and 3 Y (2 at 3.59 and 1 at 3.79 Å)", "Ag": "3 Ag (1 at 2.78 and 2 at 3.59 Å), 2 In at 2.91 and 2.92 Å and 6 Y (2 at 3.07, 2 at 3.11 and 2 at 3.12 Å)", "In1": "6 In (2 at 3.04, 2 at 3.05 and 2 at 3.59 Å) and 4 Y at 3.24 Å", "In2": "1 Ag at 2.92 Å, 4 In (1 at 3.05, 1 at 3.15 and 2 at 3.59 Å) and 6 Y (2 at 3.28, 2 at 3.32 and 2 at 3.39 Å)", "In3": "1 Ag at 2.91 Å, 4 In (1 at 3.04, 1 at 3.15 and 2 at 3.59 Å) and 6 Y (2 at 3.27 and 4 at 3.33 Å)"}, "lowest_mixture_of_other_formulas": [{"formula": "Y2AgIn3", "space_group": "P3m1", "share_of_atoms": 0.545, "formation_energy_eV_per_atom": -0.57, "structure_is_by_analogy": true}, {"formula": "YAgIn", "space_group": "P-62m", "share_of_atoms": 0.273, "formation_energy_eV_per_atom": -0.513, "structure_is_by_analogy": true}, {"formula": "YIn", "space_group": "Cmcm", "share_of_atoms": 0.182, "formation_energy_eV_per_atom": -0.621, "structure_is_by_analogy": true}], "energy_above_that_mixture_meV_per_atom": 71}, "structure": {"cell": {"a": 7.716, "b": 3.593, "c": 9.947, "beta": 94.7}, "sites": [["Y", "2m", 0.2417, 0, 0.5606], ["Y", "2m", 0.3247, 0, 0.1226], ["Ag", "2n", 0.4344, 0.5, 0.3655], ["In", "1b", 0, 0.5, 0], ["In", "2n", 0.0568, 0.5, 0.3071], ["In", "2n", 0.3198, 0.5, 0.841]], "relaxed_in": "r²SCAN", "before_relaxation": {"source": "a calculated one from the Alexandria database", "space_group": "P2/m", "cell": {"a": 7.776, "b": 3.56, "c": 10.077, "beta": 94.55}, "sites": [["Y", "2m", 0.2386, 0, 0.5597], ["Y", "2m", 0.3263, 0, 0.1201], ["Ag", "2n", 0.4348, 0.5, 0.3654], ["In", "1b", 0, 0.5, 0], ["In", "2n", 0.0578, 0.5, 0.306], ["In", "2n", 0.3178, 0.5, 0.8394]]}}, "notes_on_the_results": {"notes": ["The YIn in the mixture lies 17 meV per atom below a measured form, which is in space group Pm-3m (COD 1539397).", "No lower state came from starting with parallel or opposed spins. The first, coarse run had moments, which died in the relaxation."]}, "run_times": {"relaxation_and_ground_state": ["The learned potential PET-MAD, first guess at the structure, which DFT may not use (11 atoms): 17 s on 4 vCPUs (AMD EPYC).", "r²SCAN single point, 4 runs (11 atoms): from 17 s (120 k-points, light settings) to 34 s (36 k-points, spin-polarised) on 4 vCPUs (Intel Xeon), summing to 88 s.", "r²SCAN single point, 9 runs: from 7 s to 17 s (both of those: 11 atoms, 120 k-points, spin-polarised, light settings) on 16 vCPUs, summing to 1.7 min.", "r²SCAN relaxation, 3 runs (11 atoms): from 19 s (320 k-points, 5 steps) to 42 s (144 k-points, spin-polarised, 7 steps) on 16 vCPUs, summing to 91 s.", "r²SCAN single point with band energies (11 atoms, 160 k-points, bands at 253 k-points): 10 s on 16 vCPUs (AMD EPYC).", "Together these used 61 vCPU-minutes."]}}